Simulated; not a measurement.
{"formula": "FeP3", "space_group": "Im-3", "property": "Bader charges", "method": {"name": "r²SCAN, with Bader's analysis of the density", "program": "our DFT code", "known_error": "In our tests on over 100 crystals, our DFT code's and VASP's mean charges of an element differed by 0.01 e in the median, and by about 0.3 e at most, in perchlorates, where our DFT code's match a calculation with all the electrons."}, "notes": ["A Bader charge is not an oxidation state: in a salt it's usually smaller, and in an alloy it also counts how the atoms share the space.", "Our own script averages the atoms' charges, and gives any maximum of the density on a bond between two like atoms of a non-metal or metalloid to those atoms.", "Electrons between the atoms, as in an electride, count as an atom's unless the density has a maximum there.", "The remaining notes are on the crystal's structure and ground state.", "r²SCAN puts the magnetic metals Cr, Fe and Co too low in energy beside many of their compounds, so one that has been made can seem unstable, most of all where that element is among its competing phases.", "r²SCAN can give a metal moments that are too large, or that the real one lacks, and can choose the wrong order."], "structure": {"cell": {"a": 7.783}, "sites": [["Fe", "8c", 0.25, 0.25, 0.25], ["P", "24g", 0, 0.1448, 0.3517]], "relaxed_in": "r²SCAN", "starting_structure": "a guess, made by putting other elements into another crystal's structure, and relaxing or resizing it with learned potentials"}, "values": {"mean_charges_e": {"Fe": 0.45, "P": -0.15}, "mean_basin_volumes_Å3": {"Fe": 10.2, "P": 16.2}}, "ground_state": {"method": "r²SCAN", "program": "our DFT code", "energy_above_hull_meV_per_atom": 96, "magnetic_order": "ferromagnetic"}, "notes_on_the_results": {"notes": ["The remaining notes are on the crystal's structure and ground state.", "Another structure of this formula, one built by analogy with a form of RuP₃, in space group P-1, lies 68 meV per atom below the crystal."]}, "run_times": {"this_property": ["Our DFT code, r²SCAN single point with Bader charges (16 atoms, 8×8×8 k-mesh, spin-polarised): 56 s on 16 vCPUs (Intel Xeon)."]}}